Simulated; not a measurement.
{"formula": "In2S3", "space_group": "I4_1/amd", "property": "Raman spectrum", "method": {"name": "harmonic modes at Γ, from force constants, Born charges and Raman tensors by perturbation theory in r²SCAN, with Placzek's formula for a powder's areas at 532 nm and 300 K, off resonance", "program": "The DFT code, with our own scripts for the modes, their symmetries and their areas", "known_error": "In our tests on 40 insulators, half of 110 measured Raman lines were met within 1.4%, and nine in ten within 7%; the line of largest area was the one that is measured strongest in 8 of 10 crystals (whose spectra we took from memory), and no efficiency was set against a measured one."}, "notes": ["Strongest means of largest area. Widths aren't calculated, and a narrow line may stand taller.", "Only a few kinds of bond are examined in naming a mode's motion, so it may also stretch others.", "The remaining notes are on the crystal's structure and ground state.", "The gap in r²SCAN is typically 20 to 30% too narrow, by our tests."], "caution": "Some of these results are doubtful; see the notes after them.", "structure": {"origin_choice": 2, "cell": {"a": 7.678, "c": 32.653}, "sites": [["In", "8c", 0, 0, 0], ["In", "8e", 0, 0.25, 0.2045], ["In", "16h", 0, 0.018, 0.6679], ["S", "16h", 0, 0.0066, 0.7493], ["S", "16h", 0, 0.0118, 0.0778], ["S", "16h", 0, 0.0217, 0.4129]], "relaxed_in": "r²SCAN", "starting_structure": "a measured one from the Crystallography Open Database"}, "values": {"lines_allowed_by_symmetry": 36, "strongest_line_cm-1": 306, "strongest_line_percent_of_area": 19, "strongest_line_efficiency_1e-9_per_cm_per_sr": 470, "total_efficiency_1e-9_per_cm_per_sr": 2500, "lines": [{"frequency_cm-1": 47, "symmetry": "Eg", "area_percent_of_strongest": null, "kinetic_energy_and_motion": "In 83%, S 17%"}, {"frequency_cm-1": 59, "symmetry": "Eg", "area_percent_of_strongest": 6, "kinetic_energy_and_motion": "In 79%, S 21%"}, {"frequency_cm-1": 68, "symmetry": "B2g", "area_percent_of_strongest": 15, "kinetic_energy_and_motion": "In 87%"}, {"frequency_cm-1": 75, "symmetry": "A1g", "area_percent_of_strongest": 48, "kinetic_energy_and_motion": "In 90%"}, {"frequency_cm-1": 86, "symmetry": "Eg", "area_percent_of_strongest": "<1", "kinetic_energy_and_motion": "In 87%"}, {"frequency_cm-1": 91, "symmetry": "B1g", "area_percent_of_strongest": 4, "kinetic_energy_and_motion": "In 79%, S 21%"}, {"frequency_cm-1": 103, "symmetry": "B1g", "area_percent_of_strongest": 3, "kinetic_energy_and_motion": "In 89%"}, {"frequency_cm-1": 104, "symmetry": "Eg", "area_percent_of_strongest": 4, "kinetic_energy_and_motion": "In 84%, S 16%"}, {"frequency_cm-1": 116, "symmetry": "A1g", "area_percent_of_strongest": 14, "kinetic_energy_and_motion": "In 94%"}, {"frequency_cm-1": 127, "symmetry": "Eg", "area_percent_of_strongest": 1, "kinetic_energy_and_motion": "In 75%, S 25%"}, {"frequency_cm-1": 138, "symmetry": "B1g", "area_percent_of_strongest": 4, "kinetic_energy_and_motion": "In 82%, S 18%"}, {"frequency_cm-1": 162, "symmetry": "A1g", "area_percent_of_strongest": 2, "kinetic_energy_and_motion": "In 90%"}, {"frequency_cm-1": 170, "symmetry": "B2g", "area_percent_of_strongest": 27, "kinetic_energy_and_motion": "S 100%"}, {"frequency_cm-1": 172, "symmetry": "Eg", "area_percent_of_strongest": "<1", "kinetic_energy_and_motion": "S 99%"}, {"frequency_cm-1": 181, "symmetry": "B2g", "area_percent_of_strongest": 27, "kinetic_energy_and_motion": "S 96%"}, {"frequency_cm-1": 183, "symmetry": "A1g", "area_percent_of_strongest": 38, "kinetic_energy_and_motion": "S 100%"}, {"frequency_cm-1": 198, "symmetry": "Eg", "area_percent_of_strongest": 14, "kinetic_energy_and_motion": "S 92%"}, {"frequency_cm-1": 214, "symmetry": "Eg", "area_percent_of_strongest": 11, "kinetic_energy_and_motion": "S 77%, In 23%; stretches In–S"}, {"frequency_cm-1": 216, "symmetry": "B1g", "area_percent_of_strongest": 2, "kinetic_energy_and_motion": "S 95%; stretches In–S"}, {"frequency_cm-1": 221, "symmetry": "Eg", "area_percent_of_strongest": 1, "kinetic_energy_and_motion": "S 89%; stretches In–S"}, {"frequency_cm-1": 243, "symmetry": "A1g", "area_percent_of_strongest": 70, "kinetic_energy_and_motion": "S 92%; stretches In–S"}, {"frequency_cm-1": 248, "symmetry": "B1g", "area_percent_of_strongest": 4, "kinetic_energy_and_motion": "S 92%; stretches In–S"}, {"frequency_cm-1": 248, "symmetry": "Eg", "area_percent_of_strongest": "<1", "kinetic_energy_and_motion": "S 91%; stretches In–S"}, {"frequency_cm-1": 261, "symmetry": "Eg", "area_percent_of_strongest": "<1", "kinetic_energy_and_motion": "S 99%"}, {"frequency_cm-1": 264, "symmetry": "A1g", "area_percent_of_strongest": 54, "kinetic_energy_and_motion": "S 99%"}, {"frequency_cm-1": 265, "symmetry": "B2g", "area_percent_of_strongest": 4, "kinetic_energy_and_motion": "S 91%; stretches In–S"}, {"frequency_cm-1": 266, "symmetry": "B1g", "area_percent_of_strongest": "<1", "kinetic_energy_and_motion": "S 86%; stretches In–S"}, {"frequency_cm-1": 274, "symmetry": "Eg", "area_percent_of_strongest": "<1", "kinetic_energy_and_motion": "S 78%, In 22%; stretches In–S"}, {"frequency_cm-1": 300, "symmetry": "Eg", "area_percent_of_strongest": 10, "kinetic_energy_and_motion": "S 90%; stretches In–S"}, {"frequency_cm-1": 303, "symmetry": "B1g", "area_percent_of_strongest": "<1", "kinetic_energy_and_motion": "S 91%; stretches In–S"}, {"frequency_cm-1": 306, "symmetry": "A1g", "area_percent_of_strongest": 100, "kinetic_energy_and_motion": "S 91%; stretches In–S"}, {"frequency_cm-1": 320, "symmetry": "B1g", "area_percent_of_strongest": 6, "kinetic_energy_and_motion": "S 89%; stretches In–S"}, {"frequency_cm-1": 321, "symmetry": "Eg", "area_percent_of_strongest": 11, "kinetic_energy_and_motion": "S 93%; stretches In–S"}, {"frequency_cm-1": 353, "symmetry": "A1g", "area_percent_of_strongest": 1, "kinetic_energy_and_motion": "S 93%; stretches In–S"}, {"frequency_cm-1": 355, "symmetry": "B1g", "area_percent_of_strongest": "<1", "kinetic_energy_and_motion": "S 97%; stretches In–S"}, {"frequency_cm-1": 359, "symmetry": "A1g", "area_percent_of_strongest": 40, "kinetic_energy_and_motion": "S 99%; stretches In–S"}], "optical_modes_by_where_symmetry_allows_them": {"Raman": "9A1g + 9B1g + 4B2g + 14Eg", "infrared": "10A2u + 16Eu", "neither Raman nor infrared": "5A1u + 4A2g + 5B1u + 11B2u"}, "mean_electronic_permittivity": 6.34}, "measured": ["The measured highest Raman-active phonon that isn't an LO mode is 365 cm⁻¹, by Raman spectroscopy, on a film (Ali et al., Scientific Reports, 2022).", "A measured frequency includes anharmonicity, which a harmonic one leaves out, and a mode that the measurement doesn't see can lie higher.", "Measured: electronic permittivity 6.5 (β, 300 K, n-type).", "Measured: electronic permittivity 6.5."], "ground_state": {"method": "r²SCAN", "program": "dft", "energy_above_hull_meV_per_atom": 0, "magnetic_order": "none"}, "notes_on_the_results": {"notes": ["Its lines under 50 cm⁻¹ aren't counted among the strongest, in the shares or in the efficiencies. They lie close to the laser's own line, and their areas go nearly as the inverse square of an unsure frequency. As calculated, and in percent of the strongest line above 50 cm⁻¹, the area is 17 at 47 cm⁻¹.", "The line at 243 cm⁻¹ is 70% as strong as the strongest, so the calculation's error could make them change places.", "In the vibration at 306 cm⁻¹, with the largest move of an atom taken as 0.1 Å, the first-order changes of length include −0.02 to +0.08 Å for In–S (2.48 to 2.71 Å long, and changing most at 2.56).", "For the three strongest lines above 50 cm⁻¹, the sites with at least 15% of the kinetic energy are: S2 (84%) in the A1g line at 306 cm⁻¹; S1 (47%), S2 (27%) and S3 (18%) in the A1g line at 243 cm⁻¹; S2 (51%) and S3 (40%) in the A1g line at 264 cm⁻¹. An element's sites are numbered in the structure's order.", "With a least direct gap of only 1.48 eV in r²SCAN, the Raman strengths are rough, and in our test a gap of 1.2 eV gave ZnO the wrong strongest line. They grow fast as a gap narrows, so any error in the gap shows in them, and a laser of 2.33 eV that is near the real gap, or above it, gives other strengths, by resonance.", "A separate calculation of its harmonic spectrum, by frozen waves, found no imaginary mode at its own wavevectors."]}, "run_times": {"this_property": ["r²SCAN DFPT Γ-point phonons, permittivity and Born charges with their ground state (40 atoms, 25 k-points, further k-points of its own for the field's response): 10 s on one H100 GPU.", "r²SCAN DFPT Raman tensors and χ⁽²⁾ with their ground state (40 atoms, 9 k-points, 72-point k-mesh for the density and further k-points of its own for the field's response): 13 min on 16 vCPUs (AMD EPYC).", "Together these used 3.5 vCPU-hours and 10 s of an H100."]}}